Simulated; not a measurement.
{"formula": "Mn3CrSe8", "space_group": "R-3m", "property": "orbital make-up of the electronic states", "method": {"name": "r²SCAN+rVV10, with Löwdin's projections of the states", "program": "our DFT code", "known_error": "In our tests on 61 crystals, our DFT code and VASP agreed within 0.05 eV on a centre and 1 point on a share nine times in ten, but another choice of orbitals often changes a share by 10 to 60% of itself, and typically moves a centre by 0.1 eV, or by 0.3 for an early metal's d and 0.7 for a metal's p."}, "notes": ["Our DFT code projects the states on free atoms' orbitals, made orthogonal by Löwdin's method, and our own script averages over energy, so counts and shares are approximate.", "A shell's centre is the mean energy of the middle 80% of its filled states, over all its element's atoms, and its marks are the means around their 10% and 90% points. Its count includes its share of the bonds, so a formally empty shell has one too.", "Energies are from the Fermi level, and states are counted down to −12 eV, or −17 for Cr 3d and Se 4p. A shell may have gaps between its marks, so its centre is a mean and needn't be a level. Weight in a distant band can pull a mark far out, and the centre too.", "Densities of states are of both spins, and are converged to about 5%, except beside narrow peaks and in dips. Those at the Fermi level are averaged over about 0.1 eV, so beside a steep edge they take in its tail.", "The rest of the states lies in shells that aren't named, such as most elements' outer s, or in no orbital, as between the atoms. Most metals' empty p shells aren't projected on, so their neighbours' counts and shares take in part of that weight.", "These states are calculated without spin–orbit coupling, which would split Se 4p.", "The remaining notes are on the crystal's structure and ground state.", "Without a U, r²SCAN+rVV10 can turn an insulating sulfide or selenide with moments into a metal, as r²SCAN did GaV₄S₈ in our tests, though most such metals had no gap in HSE06 either.", "r²SCAN+rVV10 can give a metal moments that are too large, or that the real one lacks, and can choose the wrong order."], "caution": "The crystal's structure or ground state is in some doubt; see the notes after the results.", "structure": {"cell": {"a": 7.055, "c": 17.827}, "sites": [["Mn", "9d", 0.5, 0, 0.5], ["Cr", "3b", 0, 0, 0.5], ["Se", "6c", 0, 0, 0.2456], ["Se", "18h", 0.1652, 0.8348, 0.087]], "relaxed_in": "r²SCAN+rVV10", "starting_structure": "a calculated one from the Alexandria database"}, "values": {"filled_shells": {"Mn 3d": {"electrons_per_atom": 5.3, "centre_eV": -3.46, "lower_mark_eV": -4.8, "upper_mark_eV": -2.0}, "Cr 3d": {"electrons_per_atom": 4.8, "centre_eV": -2.13, "lower_mark_eV": -5.1, "upper_mark_eV": -0.7}, "Se 4p": {"electrons_per_atom": 4.5, "centre_eV": -2.97, "lower_mark_eV": -5.0, "upper_mark_eV": -1.0}}, "states_at_the_fermi_level_per_eV_per_atom": 0.27, "mean_states_per_eV_per_atom_in_ranges_from_the_fermi_level": {"−1.5 to 0 eV": 0.55, "−0.3 to 0 eV": 0.3, "0 to 0.3 eV": 0.25, "0 to 1.5 eV": 0.49}, "shares_at_the_fermi_level_percent": {"Se 4p": 83, "Cr 3d": 8, "Mn 3d": 6, "the rest": 3}, "states_at_the_fermi_level_per_eV_per_atom_of_its_element": {"Mn 3d": 0.064, "Cr 3d": 0.27, "Se 4p": 0.34}}, "ground_state": {"method": "r²SCAN+rVV10", "program": "our DFT code", "energy_above_hull_meV_per_atom": 3, "magnetic_order": "ferromagnetic", "kind_of_order_is_decided_in_this_method": false}, "notes_on_the_results": {"notes": ["Within 1.5 eV of the Fermi level the density of states, per eV and atom and averaged over about 0.1 eV, is highest (1.12) at +1.45 eV. Within 1.5 eV of the Fermi level it is lowest (0.23) at +0.55 eV.", "The remaining notes are on the crystal's structure and ground state.", "The magnetic order is undecided, since the lowest states are too close to rank with confidence."]}, "run_times": {"this_property": ["Our DFT code, r²SCAN+rVV10 single point with density of states (12 atoms, 6×6×6 k-mesh, 12×12×12 k-mesh for the density of states, spin-polarised): 72 s on 16 vCPUs (AMD EPYC)."]}}